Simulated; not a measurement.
{"fragment": "SiHCl3", "formula": "SiHCl3", "covered_by": "iPr-amd*, 2 in the cell, or 1.3 a nm²", "abbreviations": {"iPr-amd": "N,N'-diisopropylacetamidinate, C8H17N2"}, "face": "CoSi₂(111)", "about": "Part of a network of reactions for the thermal atomic layer deposition of CoSi2 on itself. The slab was cut from the crystal at rev-vdW-DF2's lattice (a = 5.349 Å), and is 10.7 Å thick, with its lowest 50% of atoms held and Si outermost. In rev-vdW-DF2 it had the lowest surface energy of 18 endings of 9 low-index faces that aren't polar, each in its smallest cell, at chemical potentials midway between those of the film's equilibria with its two neighbouring solids. In rev-vdW-DF2's tests of this slab with Cl, CO and an adatom, a finer k-mesh than the energies' moved an energy of adsorption by up to 0.02 eV (1.6%), a wider cell (where the site was the same) by 0.01 eV (1.2%), and more held layers by 0.09 eV (7.5%), where the percentages are of those energies' mean size.", "method": "Plane-wave PAW DFT in our DFT code. rev-vdW-DF2 made the structures and vibrations, from starts that learned potentials proposed, and r²SCAN+rVV10, optB88-vdW and RPBE are single points on those structures. optB88-vdW is close kin to rev-vdW-DF2, so their agreement shows little. RPBE has no dispersion, so it binds large fragments too weakly, to the slab and to each other. A star marks what is adsorbed. Energies are electronic, with no zero-point energy unless they say so. PET-MAD ran with D3 dispersion. The slab is Co48Si96, with its lowest 72 atoms held, in a cell of 1.49 nm² by 30 Å, with a dipole correction. Its k-mesh is 2×2 shifted for structures and 3×3 shifted for energies, which are extrapolated from a Gaussian smearing of 0.2 eV. Each energy had a search for lower electronic states. rev-vdW-DF2's also tested for a magnet, and the other methods have spin only where it found one. In a bond or a structure the slab's atoms are marked (s) and the layer's (l), and z is from the slab's highest atom under the layer alone. Atoms count as bonded within 1.22 times the sum of their covalent radii plus 0.1 Å, and hollows of different stacking aren't told apart. Wavenumbers are with the slab held still, so by the reduced mass the stretch of a bond to one of its atoms is too low, by up to about half where that atom is much the lighter. The layer is held still too, so the stretch of a heavy atom's bond to one of its light atoms can be several times too low. The layer's copies are spectators, and whatever the equation names is added to them. Every structure has that same count, which stay whole on the slab but are arranged anew, and its energy is taken against the layer alone, as its own search arranged it, which needn't be the lowest way. What is added can squeeze the spectators into the rest of a small cell, which can cost more than on a wide face at this coverage. Only a metal atom that is added, bare or in a complex, may bond to spectators, and not if one of its ligands is their like. Any other bond to one counts as another species, and so as another step. Whether such a layer would form, or last at a process's temperature, isn't tested here.", "the_layer_alone_in_rev-vdW-DF2": {"copies_by_their_bonds": {"N to 1 Co; N to 1 Si": 2}}, "known_errors": ["Against 9 binding energies of H, O and small molecules on Ru, Rh and Ir, derived from measurements, the mean absolute error was 0.33 eV (29% of the mean size) in rev-vdW-DF2, 0.49 (43%) in r²SCAN+rVV10, 0.33 (29%) in optB88-vdW and 0.29 (25%) in RPBE. In rev-vdW-DF2, all of them were too strong. RPBE's error is mostly that of NH₃ and two alkanes, which it binds too weakly or not at all. In rev-vdW-DF2, 7 differences between them of over 0.2 eV (0.61 on average) were 25% off, and 100% had the right sign. So rev-vdW-DF2 missed our pass mark (0.2 eV and 25%, with differences under 50% off and 85% right in sign). Trends between faces are barely tested. No measured case had a halogen, a precursor or a large ligand, or was on Mo or a compound.", "That check is of clean faces. Among spectators only two values were checked, water's binding among O on Ru and CO's barrier to burning among O on Rh (with 0.44 of a layer, against the measured 0.5), and the mean absolute error was 0.18 eV (20% of the mean size) in rev-vdW-DF2, 0.33 (37%) in r²SCAN+rVV10, 0.18 (21%) in optB88-vdW and 0.27 (30%) in RPBE. These are too few for a pass.", "A lower arrangement may exist. A fragment that is no step's reactant has seldom had such a start.", "Of 161 random states and tops on covered faces, a search twice as long from another seed found one lower by over 0.1 eV for 29 (18%), by 1.12 eV at most, and only a higher one for 25. It found one for 1 of the 2 that had none.", "In 14 random cases with no spin in the narrower cells, VASP's r²SCAN+rVV10 gave the saddles' heights over their two ends within 0.008 eV of this program's on average (1.0% of their mean size), and 0.04 eV at worst."], "search": "The learned potential PET-MAD relaxed 56 starts, and then 32 changes to the lowest. The starts brought the free molecule down onto the layer or into a hole in it, or took its poses from the clean face, so a lower form may lie behind a barrier. Another learned potential relaxed the lowest again. DFT relaxed 4 of the proposed structures.", "reaction": "SiHCl3(g) → SiHCl3*", "its_energy_eV": {"covered": {"rev-vdW-DF2": -0.42, "r²SCAN+rVV10": -0.42, "optB88-vdW": -0.58, "RPBE": 0.25, "range": "0.83 eV, 199% of their mean size (0.16 eV without RPBE)", "signs": "differ, but only by RPBE's"}, "clean": {"rev-vdW-DF2": -0.39, "r²SCAN+rVV10": -0.41, "optB88-vdW": -0.5, "RPBE": 0.22}}, "rise_from_the_clean_face_eV": {"rev-vdW-DF2": -0.03, "r²SCAN+rVV10": -0.02, "optB88-vdW": -0.08, "RPBE": 0.03, "range": "0.11 eV, of values near zero (0.06 eV without RPBE)", "signs": "too near zero to tell"}, "in_rev-vdW-DF2": {"bonded": "it lies clear of the slab", "bonded_on_the_clean_face": "no bond to the slab", "bonds_to_the_slab_Å": "none, and the nearest contact is 3.51 Å", "own_bonds_Å": {"Cl1–Si2": 2.05, "Si2–H3": 1.48, "Si2–Cl4": 2.04, "Si2–Cl5": 2.05}, "bader_charge_e": -0.03, "bader_charges_e": {"Cl1": -0.73, "Si2": 2.79, "H3": -0.62, "Cl4": -0.74, "Cl5": -0.74}, "work_function_eV": {"the_layer_alone": 3.42, "with_it": 3.52}, "wavenumbers_cm-1": "14 21 25 30 36 67 166 168 237 462 559 567 766 769 2224", "to_the_nearest_spectators_Å": ["Cl4–H(l) 2.90", "Cl1–C(l) 3.89"], "structure_Å": "Cl1 0.00 0.00 5.89; Si2 -1.32 -1.42 5.21; H3 -0.81 -2.76 5.56; Cl4 -1.52 -1.24 3.18; Cl5 -3.13 -1.13 6.11; H(l) -3.86 0.44 3.49; C(l) 2.69 0.49 3.12"}, "notes": ["Some of the clean face's values are from a cell of another width."], "run_times": ["a search for a fragment's layers with the learned potential PET-MAD (279 atoms): 5,493 s on 16 vCPUs (AMD EPYC).", "anneals by molecular dynamics, and relaxations with a learned potential, and not DFT (198 atoms): 154 s on one shared H100.", "relaxations with a learned potential, and not DFT, 2 runs (198 to 203 atoms): 2 to 4 s each on one shared H100.", "rev-vdW-DF2 relaxation of a slab in our DFT code, 8 runs (198 to 203 atoms): 214 to 551 s each on 16 vCPUs (AMD EPYC).", "rev-vdW-DF2 single point on a slab in our DFT code, with a search for lower electronic states, 3 runs (198 atoms): 85 to 1,160 s each on 16 vCPUs (AMD EPYC).", "a search for a fragment's poses with the learned potential PET-MAD (149 atoms): 707 s on 16 vCPUs (AMD EPYC).", "a search for a fragment's poses among spectators with the learned potential PET-MAD (203 atoms): 1,267 s on 16 vCPUs (Intel Xeon).", "r²SCAN+rVV10 single point on a slab in our DFT code, with a search for lower electronic states (198 atoms): 479 s on 16 vCPUs (Intel Xeon).", "optB88-vdW single point on a slab in our DFT code, with a search for lower electronic states (198 atoms): 148 s on 16 vCPUs (AMD EPYC).", "RPBE single point on a slab in our DFT code, with a search for lower electronic states (198 atoms): 284 s on 16 vCPUs (Intel Xeon).", "rev-vdW-DF2 single point on a slab in our DFT code, with a search for lower electronic states (203 atoms): 458 s on 32 vCPUs (AMD EPYC).", "rev-vdW-DF2 force constants of an adsorbate by finite differences in our DFT code (203 atoms): 779 s on 16 vCPUs (AMD EPYC).", "r²SCAN+rVV10 single point on a slab in our DFT code, with a search for lower electronic states (203 atoms): 305 s on 32 vCPUs (AMD EPYC).", "optB88-vdW single point on a slab in our DFT code, with a search for lower electronic states (203 atoms): 381 s on 32 vCPUs (Intel Xeon).", "RPBE single point on a slab in our DFT code, with a search for lower electronic states (203 atoms): 60 s on 32 vCPUs (AMD EPYC)."]}